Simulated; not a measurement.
{"formula": "CeIr2P2", "space_group": "P4/nmm", "property": "Mössbauer parameters", "of": {"nucleus": "193Ir"}, "method": {"name": "r²SCAN", "program": "dft", "known_error": "These runs use the DFT code's usual PAW data, as the ground state did."}, "notes": ["The hyperfine field rests on the calculated magnetic order, leaves out its orbital and dipolar parts, which can be as large, and isn't given as a value. It has hardly been tested at this nucleus, and may be several times off.", "Spin–orbit coupling is left out, which can move the gradients at and beside Ce and Ir. In our tests it moved some heavy elements' by next to nothing, and Bi's in Bi₂Se₃ by over half.", "The gradients are those of the magnetic state, whose order, uneven filling of the orbitals or slight distortion can give a site a gradient or an asymmetry that the structure's symmetry forbids.", "The remaining notes are on the crystal's structure and ground state.", "r²SCAN leaves the 4f electron of trivalent Ce at the Fermi level, which can make an insulator a metal. A partly filled 4f shell has several states in r²SCAN, and a calculation can end in one that is up to 0.1 eV per atom above the lowest.", "r²SCAN can give a metal moments that are too large, or that the real one lacks, and can choose the wrong order."], "structure": {"origin_choice": 2, "cell": {"a": 4.164, "c": 9.533}, "sites": [["Ce", "2c", 0.25, 0.25, 0.258], ["Ir", "2a", 0.75, 0.25, 0], ["Ir", "2c", 0.25, 0.25, 0.6126], ["P", "2b", 0.75, 0.25, 0.5], ["P", "2c", 0.25, 0.25, 0.8601]], "relaxed_in": "r²SCAN", "starting_structure": "a calculated one from the Materials Project"}, "values": {"sites": {"Ir1": {"isomer_shift_mm_per_s": -0.94, "quadrupole_splitting_mm_per_s": -3.59, "Vzz_1e21_V_per_m2": -23.3, "asymmetry": 0.02, "Vzz_axis": "along c", "contact_hyperfine_field_T": null}, "Ir2": {"isomer_shift_mm_per_s": 0.7, "quadrupole_splitting_mm_per_s": -0.55, "Vzz_1e21_V_per_m2": -3.55, "asymmetry": 0.12, "Vzz_axis": "along c (towards a neighbouring P)", "contact_hyperfine_field_T": null}}, "mean_isomer_shift_mm_per_s": -0.12}, "ground_state": {"method": "r²SCAN", "program": "dft", "energy_above_hull_meV_per_atom": 11, "magnetic_order": "antiferromagnetic"}, "notes_on_the_results": {"notes": ["The parameters are for atoms at rest. Velocities are for the γ ray of 73 keV. The splitting has the sign of eQVzz, for the ground level's tabulated quadrupole moment Q of +751 mb (Stone, IAEA, INDC(NDS)-0833, 2021). A site's number counts its element's sites in the structure's order.", "At Ir1 the calculation gives a contact hyperfine field of zero.", "At Ir2 the calculation gives a contact hyperfine field of size 1.9 T.", "By Löwdin's projections in the DFT code, Ir1's d orbitals hold 8.01 electrons, and dxy + dx²−y² − (dxz + dyz)/2 − dz² is −0.16, with z along the axis of Vzz; Ir2's d orbitals hold 8.00 electrons, and dxy + dx²−y² − (dxz + dyz)/2 − dz² is −0.11, with z along the axis of Vzz. These counts move charge from anions to cations, so they compare only between sites with like neighbours, and to about 0.03 electron. A positive imbalance makes Vzz more positive, but uneven p orbitals, which aren't counted, often outweigh it.", "The isomer shift is against Ir metal, from the density at the nucleus by a straight line that is fitted to the measured shifts of 7 sites. So few sites make the known error itself unsure, and five of them are complex ions, which we calculated in salts of our own choice.", "The remaining notes are on the crystal's structure and ground state.", "By an estimate, a mixture with Ce₄Ir₈P₇ (structure by analogy, space group P2_1/m), which is not calculated here, lies about 53 meV per atom below the lowest calculated mixture of competing phases, and the energy above the hull is measured from there. Such an estimate is often off by about 5 meV per atom. The estimate rests on a stored DFT result in the DFT code's r²SCAN."]}, "run_times": {"this_property": ["r²SCAN single point with electric field gradients (20 atoms, 560 k-points, spin-polarised): 2.9 min on 16 vCPUs (Intel Xeon).", "r²SCAN single point with electric field gradients on a coarser k-mesh as a check (20 atoms, 280 k-points, spin-polarised): 84 s on 16 vCPUs (Intel Xeon).", "r²SCAN single point (20 atoms, 294 k-points, spin-polarised): 2.5 min on 16 vCPUs (AMD EPYC).", "Together these used 1.8 vCPU-hours."]}}